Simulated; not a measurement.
{"formula": "Hg(HF)2(AsF6)2", "space_group": "P-1", "property": "relaxed structure and formation energy", "method": {"name": "r²SCAN+rVV10", "program": "dft", "known_error": "On molecular and organic crystals with hydrogen in our tests, none with a Hubbard U, it put 14 formation energies 0.1 eV per atom below their measured enthalpies, and made volumes 5% too small, on average. Its competing phases and elements may have used any of our builds. Put on one zero, their energies agreed within 0.13 meV per atom in nine of ten, but about one magnetic run in fifty ended in another state."}, "notes": ["The values with spin–orbit coupling rest on a further run, with no atom moved. All the others leave it out.", "The hull is built from a list of measured and predicted phases of these elements, in the same method. Most of those were relaxed by a learned potential and then loosely by DFT, which in a few left the potential's cell as it was.", "A label such as F1 counts that element's sites, in the structure's order.", "Our list of phases has no other structure of this formula, so none was compared.", "The gap of a halide in r²SCAN+rVV10 is typically 25 to 35% too narrow, by our tests.", "With spin–orbit coupling a gap in r²SCAN+rVV10 is usually too narrow, so it needn't be nearer the real one than the gap without."], "caution": "Some of these results are doubtful; see the notes after them.", "values": {"formation_energy_eV_per_atom": -2.082, "energy_above_hull_meV_per_atom": 1, "cohesive_energy_eV_per_atom": 3.34, "band_gap_eV": 4.46, "gap_is_direct": false, "least_direct_gap_eV": 4.48, "density_g_per_cm3": 4.32, "volume_Å3_per_atom": 12.51, "magnetic_order": "none", "formation_energy_with_spin_orbit_eV_per_atom": -2.077, "band_gap_with_spin_orbit_eV": 4.33, "least_direct_gap_with_spin_orbit_eV": 4.35, "dimensions_of_bonding": 1, "is_polar": false, "nearest_neighbours_Å": {"H–F": 0.96, "As–F": 1.7, "Hg–F": 2.28}, "neighbours": {"Hg": "8 F at 2.28 to 2.59 Å", "As": "6 F at 1.70 to 1.79 Å [AsF₆ octahedron, angles 86 to 94°]", "H": "1 F at 0.96 Å, facing 1 F at 1.56 Å (F–H···F 174°)", "F1": "1 H at 1.56 Å (bonded to another atom) and 1 As at 1.77 Å", "F2": "1 H at 0.96 Å and 1 Hg at 2.28 Å", "F3 and F7": "1 As at 1.70 Å", "F4, F5 and F6": "1 As at 1.74 to 1.79 Å and 1 Hg at 2.37 to 2.59 Å (As–F–Hg 102 to 132°)"}, "lowest_mixture_of_other_formulas": [{"formula": "Hg(HF)(AsF6)2", "space_group": "P2_1/c", "share_of_atoms": 0.895, "formation_energy_eV_per_atom": -2.131, "structure_is_from": "the Materials Project"}, {"formula": "HF", "space_group": "Cmc2_1", "share_of_atoms": 0.105, "formation_energy_eV_per_atom": -1.678, "structure_is_from": "our own calculations"}], "energy_above_that_mixture_meV_per_atom": 1}, "measured": ["Measured at 150 K: a = 5.078 Å, b = 6.691 Å, c = 7.713 Å, α = 84.04°, β = 79.28° and γ = 80.61° (Mazej and Goreshnik, Journal of Solid State Chemistry, 2015; COD 1561872). The relaxed volume is 6.2% smaller. In the measured cell, the relaxed fractional coordinates put the farthest atom 0.44 Å from its measured place. One Hg atom's 2 nearest F in the measured crystal lie at a mean of 2.05 Å, and in the relaxed one the same atoms lie at a mean of 2.28 Å. Either the calculation or the measurement may be at fault, since published coordinates are often much less sure than the cell.", "Measured: volume 13.33 Å³/atom (150 K, diffraction)."], "structure": {"cell": {"a": 4.847, "b": 6.944, "c": 7.449, "alpha": 93.14, "beta": 77.3, "gamma": 77.71}, "sites": [["Hg", "1a", 0, 0, 0], ["As", "2i", 0.3791, 0.3098, 0.258], ["H", "2i", 0.0706, 0.3502, 0.8153], ["F", "2i", 0.0821, 0.4265, 0.1706], ["F", "2i", 0.178, 0.2169, 0.8141], ["F", "2i", 0.1601, 0.3041, 0.4682], ["F", "2i", 0.3128, 0.0793, 0.1813], ["F", "2i", 0.3145, 0.8251, 0.6822], ["F", "2i", 0.3961, 0.7048, 0.9678], ["F", "2i", 0.4471, 0.5328, 0.3147]], "relaxed_in": "r²SCAN+rVV10", "before_relaxation": {"source": "a measured one from the Crystallography Open Database", "space_group": "P-1", "cell": {"a": 5.078, "b": 6.691, "c": 7.713, "alpha": 84.04, "beta": 79.28, "gamma": 80.61}, "sites": [["Hg", "1a", 0, 0, 0], ["As", "2i", 0.3708, 0.2734, 0.2699], ["H", "2i", 0.0556, 0.375, 0.8148], ["F", "2i", 0.102, 0.3876, 0.1649], ["F", "2i", 0.1428, 0.2206, 0.8177], ["F", "2i", 0.1548, 0.2668, 0.4683], ["F", "2i", 0.2912, 0.0413, 0.2311], ["F", "2i", 0.3618, 0.8503, 0.6371], ["F", "2i", 0.4193, 0.726, 0.9343], ["F", "2i", 0.4387, 0.5047, 0.3008]]}}, "notes_on_the_results": {"notes": ["DFT reaches this structure both by itself and after a learned potential has taken the relaxation's first steps. No distortion of lower symmetry was looked for, except any that an order of spins or orbitals brings, so the crystal may be unstable against one.", "The crystal's relaxation moved far from the starting structure.", "Its volume ends 6% smaller than in the measured structure from which it began. The calculation leaves out thermal and zero-point expansion.", "Through its 8 F, Hg shares edges with 2 As, and corners with 2 As. Through its 6 F, As shares an edge with 1 Hg, and a corner with 1 Hg.", "The strongest bonds, judged by their lengths, form chains, and the shortest contact between those is H–F at 1.56 Å. Between atoms other than H it is F–F at 2.51 Å.", "The formation energy is relative to solid Hg, grey As, H₂ molecules and F₂ molecules.", "No moments survive from a start with parallel spins.", "The band gap is indirect, from a point near k = (−0.17, 0.27, 0.11) to Γ. The least direct gap lies at Γ. Here k is in the reciprocal axes of the conventional cell."]}, "run_times": {"relaxation_and_ground_state": ["r²SCAN+rVV10 single point, 2 runs (19 atoms, spin-polarised): 8 s (45 k-points) and 11 s (40 k-points) on 16 vCPUs (AMD EPYC).", "r²SCAN+rVV10 single point (19 atoms, 32 k-points): 13 s on 4 vCPUs (Intel Xeon).", "r²SCAN+rVV10 relaxation, 4 runs (19 atoms): from 10 s (30 k-points, 8 steps) to 20 s (45 k-points, 10 steps) on 16 vCPUs, summing to 56 s.", "r²SCAN+rVV10 single point with band energies, 2 runs (19 atoms, 45 k-points): 6 s (bands at 22 k-points) and 10 s (bands at 170 k-points) on 16 vCPUs.", "r²SCAN+rVV10+SOC single point with band energies, 2 runs (19 atoms, 32 k-points): 14 s (bands at 14 k-points) and 17 s (with a search for the band edges over many further k-points) on 16 vCPUs (AMD EPYC).", "Together these used 33 vCPU-minutes."]}}